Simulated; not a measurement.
{"formula": "NbBS", "space_group": "R-3m", "property": "Bader charges", "method": {"name": "r²SCAN+rVV10, with Bader's analysis of the density", "program": "our DFT code", "known_error": "In our tests on over 100 crystals, our DFT code's and VASP's mean charges of an element differed by 0.01 e in the median, and by about 0.3 e at most, in perchlorates, where our DFT code's match a calculation with all the electrons."}, "notes": ["A Bader charge is not an oxidation state: in a salt it's usually smaller, and in an alloy it also counts how the atoms share the space.", "Our own script averages the atoms' charges, and gives any maximum of the density on a bond between two like atoms of a non-metal or metalloid to those atoms.", "Electrons between the atoms, as in an electride, count as an atom's unless the density has a maximum there."], "caution": "The crystal's structure or ground state is in some doubt; see the notes after the results.", "values": {"mean_charges_e": {"Nb": 1.59, "B": -0.79, "S": -0.81}, "mean_basin_volumes_Å3": {"Nb": 11.6, "B": 8.7, "S": 22.0}}, "structure": {"cell": {"a": 3.201, "c": 28.603}, "sites": [["Nb", "6c", 0, 0, 0.0554], ["B", "6c", 0, 0, 0.3336], ["S", "6c", 0, 0, 0.2208]], "relaxed_in": "r²SCAN+rVV10", "starting_structure": "a calculated one from the Open Quantum Materials Database"}, "ground_state": {"method": "r²SCAN+rVV10", "program": "our DFT code", "energy_above_hull_meV_per_atom": 18, "magnetic_order": "none"}, "notes_on_the_results": {"notes": ["The remaining notes are on the crystal's structure and ground state.", "The crystal lies 18 meV per atom above another structure of this formula, one from our own calculations in space group R3m."]}, "run_times": {"this_property": ["Our DFT code, r²SCAN+rVV10 single point with Bader charges (6 atoms, 1,024 k-points): 10 s on 4 vCPUs (AMD EPYC)."]}}